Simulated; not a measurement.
{"formula": "Y5In3", "space_group": "Cmmm", "property": "Bader charges", "method": {"name": "r²SCAN, with Bader's analysis of the density", "program": "our DFT code", "known_error": "In our tests on over 100 crystals, our DFT code's and VASP's mean charges of an element differed by 0.01 e in the median, and by about 0.3 e at most, in perchlorates, where our DFT code's match a calculation with all the electrons."}, "notes": ["Sites are numbered by element in the order of the structure's list, and are given only where an element's atoms differ by 0.05 e or more.", "A Bader charge is not an oxidation state: in a salt it's usually smaller, and in an alloy it also counts how the atoms share the space.", "Our own script averages the atoms' charges, and gives any maximum of the density on a bond between two like atoms of a non-metal or metalloid to those atoms.", "Electrons between the atoms, as in an electride, count as an atom's unless the density has a maximum there.", "The remaining notes are on the crystal's structure and ground state.", "r²SCAN can give a metal moments that are too large, or that the real one lacks, and can choose the wrong order."], "structure": {"cell": {"a": 7.79, "b": 11.011, "c": 5.286}, "sites": [["Y", "2a", 0, 0, 0], ["Y", "4e", 0.25, 0.25, 0], ["Y", "4h", 0.2819, 0, 0.5], ["In", "2b", 0.5, 0, 0], ["In", "4j", 0, 0.2118, 0.5]], "relaxed_in": "r²SCAN", "starting_structure": "a calculated one from the Alexandria database"}, "values": {"mean_charges_e": {"Y": 1.2, "In": -1.99}, "charges_of_unlike_sites_e": {"Y1": 0.78, "Y2": 1.29, "Y3": 1.31, "In1": -2.06, "In2": -1.96}, "mean_basin_volumes_Å3": {"Y": 20.7, "In": 41.0}}, "ground_state": {"method": "r²SCAN", "program": "our DFT code", "energy_above_hull_meV_per_atom": 94, "magnetic_order": "antiferromagnetic"}, "notes_on_the_results": {"notes": ["The remaining notes are on the crystal's structure and ground state.", "Another structure of this formula, one built by analogy in space group I4/mcm, lies 91 meV per atom below the crystal."]}, "run_times": {"this_property": ["Our DFT code, r²SCAN single point with Bader charges (16 atoms, 240 k-points, spin-polarised): 74 s on 16 vCPUs (Intel Xeon)."]}}